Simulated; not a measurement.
{"formula": "Cs2Cd3Te4", "space_group": "Ibam", "property": "relaxed structure and ground state", "method": {"name": "optB88-vdW", "program": "VASP 6.6.1", "in_general": "The crystal is relaxed with density functional theory in VASP, a plane-wave PAW code, using optB88-vdW, a nonlocal van der Waals functional, with spin. DFT starts from a learned potential's guess (PET-MAD or PET-OMat) where that lies near the starting structure, and from the starting structure too where the guess goes far. A few collinear magnetic orders are tried wherever a moment survives, and the relaxation keeps the starting symmetry unless such an order lowers it. All this is at 0 K, for perfectly ordered crystals, without zero-point energy, spin–orbit coupling or a Hubbard U. VASP gives the energies, forces and stresses, and our own optimiser moves the atoms and the cell, with the stress corrected for the finite cutoff.", "caveats": ["Spin–orbit coupling, which is left out, may narrow this gap. In our tests on 257 tellurides, pooled over methods from PBE and r²SCAN to hybrids and G₀W₀, it took 0.2 eV off the gap in the median, and up to 0.6."]}, "structure": {"cell": {"a": 6.78, "b": 13.243, "c": 15.504}, "sites": [["Cs", "8j", 0.2303, 0.3776, 0], ["Cd", "4a", 0, 0, 0.25], ["Cd", "8g", 0, 0.2736, 0.25], ["Te", "16k", 0.2257, 0.8698, 0.361]], "relaxed_in": "optB88-vdW", "starting_structure": "a measured one from the Crystallography Open Database", "before_relaxation": {"space_group": "Ibam", "cell": {"a": 6.667, "b": 13.01, "c": 15.39}, "sites": [["Cs", "8j", 0.2312, 0.378, 0], ["Cd", "4a", 0, 0, 0.25], ["Cd", "8g", 0, 0.2719, 0.25], ["Te", "16k", 0.2264, 0.8697, 0.3593]]}}, "values": {"volume_Å3_per_atom": 38.67, "density_g_per_cm3": 5.31, "formation_energy_eV_per_atom": -0.754, "band_gap_eV": 1.51, "least_direct_gap_eV": 1.51, "magnetic_order": "none"}, "measured": ["Measured at an unlisted temperature: a = 6.667 Å, b = 13.010 Å and c = 15.390 Å (Narducci and Ibers, Journal of Alloys and Compounds 306, 170, 2000; COD 1521662). The relaxed volume is 4.3% larger. In the measured cell, the relaxed fractional coordinates put every atom within 0.03 Å of its measured place."], "notes_on_the_results": {"notes": ["Relaxed Cs₂Cd₃Te₄: space group Ibam, 18 atoms in the primitive cell, 38.67 Å³ per atom, 5.31 g/cm³", "Neighbours: Cs has 8 Te (2 at 3.92, 4 at 3.99 and 2 at 4.04 Å) [CsTe₈ cube]. Cd1 has 4 Te at 2.88 Å [CdTe₄ tetrahedron, angles 106 to 116°]. Cd2 has 4 Te (2 at 2.84 and 2 at 2.98 Å) and 2 Cd at 3.45 Å [CdTe₄ tetrahedron, angles 101 to 127°]. Te has 3 Cd (1 at 2.84, 1 at 2.88 and 1 at 2.98 Å) and 4 Cs (1 at 3.92, 2 at 3.99 and 1 at 4.04 Å).", "Formation energy: −0.754 eV per atom, from bcc Cs (space group Im-3m), hcp Cd (space group P6_3/mmc) and trigonal Te (space group P3_121).", "Magnetism: no moments survive from a start with parallel spins.", "Band gap (optB88-vdW): 1.51 eV, direct, at Γ. Spin–orbit coupling, which is left out, may narrow this gap. In our tests on 257 tellurides, pooled over methods from PBE and r²SCAN to hybrids and G₀W₀, it took 0.2 eV off the gap in the median, and up to 0.6."]}, "run_times": {"this_calculation": ["VASP, optB88-vdW single point (18 atoms, 16 k-points, spin-polarised, light settings): 91 s on 32 vCPUs (Intel Xeon).", "The learned potential PET-OMat, finite-difference Hessian to precondition DFT's relaxation, 2 runs (18 atoms): 7 to 9 s each on 4 vCPUs (Intel Xeon).", "VASP, optB88-vdW relaxation, 2 runs (18 atoms): 3.4 min (16 k-points, 4 steps) and 4.4 min (45 k-points, 3 steps) on 32 vCPUs.", "VASP, optB88-vdW single point with band energies (18 atoms, 24 k-points, bands at 33 k-points): 2.5 min on 32 vCPUs (AMD EPYC).", "Together these used 6.3 vCPU-hours."]}}